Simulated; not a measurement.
{"material": "amorphous Al₇₄Y₁₆B₁₀ oxynitride with 49% N", "nominal_atomic_percent": {"Al": 33.56, "B": 4.54, "N": 26.78, "O": 27.87, "Y": 7.26}, "how_its_cells_were_made": "The learned potential PET-MAD-S 1.6 cooled 6 melts of about 97 atoms (starting temperature 3600 to 4200 K) at 99 to 110 K/ps, with its pressure corrected to DFT's, to 45% of their starting temperature, and then to 300 K in a few ps. VASP, in r²SCAN+rVV10 without spin, then relaxed each glass's atoms and volume at 0 K. Springs kept the hot anions from pairing. So fast a quench leaves more disorder than a real glass has, and the composition may really crystallise or unmix.", "caution": "Some of these results are doubtful; see the notes after them.", "cell": "Number 1 of 6. One cell's values scatter about the glass's.", "atoms_in_the_cell": {"Al": 33, "B": 4, "N": 26, "O": 27, "Y": 7}, "structure": {"method": "A learned potential's quench, last relaxed in r²SCAN+rVV10 by our DFT code.", "cubic_cell_side_angstrom": 10.387, "positions_angstrom": {"Al": [[9.62, 5.3, 6.04], [7.57, 3.07, 9.28], [5.18, 1.56, 0.31], [4.11, 8.59, 0.89], [8.96, 2.44, 5.1], [4.06, 10.22, 8.41], [4.69, 6.05, 5.6], [7.74, 6.13, 8.0], [8.51, 0.91, 7.1], [8.34, 8.48, 5.71], [1.56, 6.62, 0.98], [3.36, 0.32, 2.51], [4.97, 7.34, 8.59], [3.77, 3.52, 2.12], [7.2, 6.98, 0.23], [6.06, 0.19, 6.02], [9.76, 1.67, 9.95], [2.01, 5.48, 4.36], [2.97, 8.24, 6.11], [5.28, 4.14, 8.62], [8.13, 10.12, 0.94], [0.63, 7.61, 5.07], [7.12, 9.28, 8.41], [0.79, 2.74, 7.26], [6.76, 3.55, 6.27], [3.48, 3.39, 6.56], [1.45, 2.46, 4.11], [2.96, 0.76, 5.43], [2.5, 2.6, 9.58], [1.1, 9.79, 0.3], [6.48, 4.15, 1.15], [6.13, 5.18, 3.51], [3.69, 7.76, 3.27]], "B": [[1.62, 4.21, 1.85], [9.59, 8.01, 1.3], [1.68, 9.32, 7.62], [4.6, 6.29, 1.44]], "N": [[7.17, 4.37, 7.97], [0.78, 2.46, 9.09], [8.54, 9.5, 7.16], [2.85, 9.95, 6.9], [2.05, 0.7, 3.77], [2.26, 3.99, 3.18], [5.9, 3.15, 10.08], [10.03, 2.46, 3.67], [3.25, 6.92, 1.61], [6.77, 7.45, 8.79], [5.75, 10.27, 7.77], [4.39, 1.83, 2.01], [2.13, 2.4, 5.92], [4.56, 9.29, 2.71], [4.24, 7.22, 6.89], [2.41, 7.45, 4.49], [8.28, 8.07, 1.35], [7.33, 1.69, 5.73], [1.24, 9.66, 8.9], [5.56, 7.27, 1.03], [1.22, 8.02, 6.89], [0.59, 5.09, 1.55], [4.96, 4.94, 1.95], [0.52, 8.14, 1.14], [10.02, 0.44, 0.89], [0.25, 5.82, 4.66]], "O": [[8.26, 9.55, 9.68], [6.98, 3.53, 2.8], [4.12, 8.7, 9.45], [8.55, 6.73, 6.46], [9.71, 8.69, 4.57], [3.77, 1.29, 9.53], [9.13, 6.32, 9.05], [3.19, 4.98, 5.71], [4.49, 5.67, 8.99], [7.66, 5.34, 0.7], [7.56, 6.18, 3.45], [2.69, 9.91, 1.04], [3.03, 3.72, 8.28], [7.95, 10.31, 2.79], [8.39, 1.64, 8.67], [1.45, 6.28, 9.65], [5.84, 4.72, 5.21], [5.0, 6.73, 4.0], [9.91, 1.79, 6.46], [6.77, 9.11, 5.1], [2.45, 3.55, 0.81], [8.45, 4.1, 5.44], [5.12, 3.17, 7.06], [4.71, 0.83, 5.03], [0.33, 4.54, 7.27], [6.51, 0.56, 0.83], [8.84, 3.12, 0.16]], "Y": [[9.14, 4.72, 2.95], [10.17, 0.2, 3.14], [2.43, 5.91, 7.89], [6.27, 1.28, 3.2], [10.23, 4.67, 9.77], [6.69, 8.23, 3.04], [9.88, 8.3, 8.56]]}}, "density": {"method": "The volume that VASP's r²SCAN+rVV10 gave after the learned potential's quench.", "known_error": "It was 4% from the measured density (root mean square) in 45 oxide glasses and dense films.", "g_per_cm3": 3.49}, "thermal_conductivity": {"method": "Calculated by the harmonic theory of Allen and Feldman, in r²SCAN+rVV10 without spin, by our plane-wave PAW DFT code. That relaxed the cell's atoms again at its volume, to 0.003 eV/Å, and found its force constants by perturbation theory, at 500 eV and Γ. They were interpolated to 4×4×4 wavevectors, with the long-ranged forces of the Born charges. A mode's diffusivity sums its couplings to the others by the heat flux, and we gave that sum's delta function a Gaussian's standard deviation of 1.6 meV, which is four spacings of the lower half of the modes. The modes have Bose–Einstein statistics, and the structure is frozen at every temperature. Anharmonicity, the long free paths of sound waves, any electrons' heat and a film's interfaces are left out.", "known_error": "It usually reads low, and it failed its check on films. For about 55 bulk oxide glasses at room temperature, it gave a median 0.8 of the measured value, and 0.65 to 1.1 for eight in ten. About a quarter of those were measured as diffusivities, which we multiplied by our own heat capacities. For 19 oxide and nitride films the median was 0.8 too, but that range was 0.5 to 1.6, and it predicted the changes between one laboratory's films no better than assuming none. In–Zn and In–Ga–Zn oxides read 0.45 to 0.75, and no oxide of Hf or Zr could be checked. Other temperatures are nearly unchecked, and the cold values can be much lower still, as Si₃N₄'s was at 100 K.", "at_300_k_w_per_m_k": 1.12, "along_x_y_and_z_at_300_k_w_per_m_k": [1.19, 1.1, 1.08], "by_temperature_w_per_m_k": {"100 K": 0.434, "150 K": 0.685, "200 K": 0.877, "250 K": 1.02, "300 K": 1.12, "400 K": 1.25, "500 K": 1.33, "600 K": 1.37}}, "dielectric_response": {"method": "Perturbation theory in r²SCAN+rVV10 by our DFT code, on a shifted 2×2×2 mesh, with the ions' part from the harmonic modes at Γ. One soft mode can dominate that part in a cell.", "known_error": "These weren't themselves checked against measurements. In 356 oxide cells both constants were a median 2% above those of a method in VASP, whose static constant erred by about 25% against measured oxides. That one was 1.6 to 1.8 times too high for five of nine films with much La or Zr, and only 0.4 to 0.6 of the four highest measured constants, those of Nb₂O₅, SrTa₂O₆, LaLuO₃ and a bismuth borate.", "electronic_dielectric_constant": 3.76, "static_dielectric_constant": 11.5, "mean_born_charges_e": {"Al": 2.64, "B": 1.76, "N": -2.39, "O": -2.13, "Y": 3.62}}, "notes_on_the_results": {"caution": ["In this cell, as last relaxed in r²SCAN+rVV10 by our DFT code, boron has only two neighbours within 2 Å at 1 of 4 sites. The learned potential's fast quench often leaves such atoms, which a real glass needn't have. In r²SCAN+rVV10, cells with them typically have a harmonic mode at 1,800 to 2,100 cm⁻¹, which cells without them lack."]}, "run_times": ["r²SCAN+rVV10 relaxation, perturbation theory with a field and Allen–Feldman sums in our DFT code (97 atoms): 359 s on 16 vCPUs (AMD EPYC)."]}